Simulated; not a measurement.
{"formula": "Cs2HfF6", "space_group": "P-3m1", "property": "relaxed structure and formation energy", "method": {"name": "r²SCAN", "program": "dft", "known_error": "On oxides and halides in our tests, it missed measured formation enthalpies by 0.07 eV per atom and volumes by 1% on average. Its competing phases and elements may have used one too. Put on one zero, their energies agreed within 0.13 meV per atom in nine of ten, but about one magnetic run in fifty ended in another state."}, "notes": ["The values with spin–orbit coupling rest on a further run, with no atom moved. All the others leave it out.", "The hull is built from a list of measured and predicted phases of these elements, in the same method. Most of those were relaxed by a learned potential and then loosely by DFT, which in a few left the potential's cell as it was.", "In our tests the cohesive energies of 22 transition metals missed by 0.4 eV per atom on average, and a compound carries its elements' errors in proportion.", "The formation energy is relative to bcc Cs, hcp Hf and F₂ molecules.", "The gap of a halide in r²SCAN is typically 25 to 35% too narrow, by our tests."], "structure": {"cell": {"a": 6.382, "c": 4.982}, "sites": [["Cs", "2d", "1/3", "2/3", 0.3033], ["Hf", "1a", 0, 0, 0], ["F", "6i", 0.1514, 0.8486, 0.7778]], "relaxed_in": "r²SCAN", "before_relaxation": {"source": "a measured one from the Crystallography Open Database", "space_group": "P-3m1", "cell": {"a": 6.39, "c": 5}, "sites": [["Cs", "2d", "1/3", "2/3", 0.308], ["Hf", "1a", 0, 0, 0], ["F", "6i", 0.16, 0.84, 0.802]]}}, "values": {"formation_energy_eV_per_atom": -3.718, "energy_above_hull_meV_per_atom": 0, "cohesive_energy_eV_per_atom": 5.16, "band_gap_eV": 8.27, "gap_is_direct": true, "least_direct_gap_eV": 8.27, "density_g_per_cm3": 5.28, "volume_Å3_per_atom": 19.53, "magnetic_order": "none", "formation_energy_with_spin_orbit_eV_per_atom": -3.717, "band_gap_with_spin_orbit_eV": 8.21, "least_direct_gap_with_spin_orbit_eV": 8.21, "dimensions_of_bonding": 3, "is_polar": false, "nearest_neighbours_Å": {"Hf–F": 2.01, "Cs–F": 3.1}, "neighbours": {"Cs": "12 F (3 at 3.10, 6 at 3.22 and 3 at 3.30 Å) [CsF₁₂ anticuboctahedron]", "Hf": "6 F at 2.01 Å [HfF₆ octahedron]", "F": "1 Hf at 2.01 Å and 4 Cs (1 at 3.10, 2 at 3.22 and 1 at 3.30 Å)"}, "shortest_distances_of_other_pairs_Å": {"Cs–Hf": 3.98}, "lowest_mixture_of_other_formulas": [{"formula": "Cs3HfF7", "space_group": "P4/mbm", "share_of_atoms": 0.611, "formation_energy_eV_per_atom": -3.553, "structure_is_by_analogy": true}, {"formula": "CsHfF5", "space_group": "Cmce", "share_of_atoms": 0.389, "formation_energy_eV_per_atom": -3.868, "structure_is_by_analogy": true}], "energy_above_that_mixture_meV_per_atom": -43}, "measured": ["Measured at an unlisted temperature: a = 6.390 Å and c = 5.000 Å (Bode and Teufer, Zeitschrift für anorganische und allgemeine Chemie 283, 18, 1956; COD 1534289). The relaxed volume is 0.6% smaller. In the measured cell, the relaxed fractional coordinates put every atom within 0.16 Å of its measured place.", "Measured: volume 19.65 Å³/atom (diffraction)."], "notes_on_the_results": {"notes": ["DFT reaches this structure both by itself and after a learned potential has taken the relaxation's first steps. No distortion of lower symmetry was looked for, except any that an order of spins or orbitals brings, so the crystal may be unstable against one.", "Learned potentials relaxed some other structures of this formula and put them higher, and DFT didn't calculate them, so one may still be lower. The nearest are in space groups C2/c and P-31m, and are estimated to lie about 45 and 60 meV per atom higher.", "The relaxed crystal is itself among the listed phases, one from the Materials Project, and the Materials Project or the COD lists a sample in its space group.", "No moments survive from a start with parallel spins.", "The band gap is direct, at Γ. The valence bands are as high at a point near k = (0.06, 0.06, 0), to within 0.01 eV. Here k is in the reciprocal axes of the conventional cell."]}, "run_times": {"relaxation_and_ground_state": ["r²SCAN single point, 4 runs (9 atoms): from 5 s (36 k-points) to 8 s (60 k-points, spin-polarised) on 4 vCPUs (Intel Xeon), summing to 27 s.", "r²SCAN relaxation, 2 runs (9 atoms, 5 steps): 13 s (60 k-points) and 34 s (36 k-points) on 4 vCPUs (AMD EPYC 7R43).", "r²SCAN single point with band energies, 2 runs (9 atoms, 60 k-points): 8 s (bands at 27 k-points) and 32 s (bands at 69 k-points) on 4 vCPUs.", "r²SCAN+SOC single point with band energies (9 atoms, 36 k-points, bands at 10 k-points): 11 s on 4 vCPUs (Intel Xeon 6975P-C).", "Together these used 8.3 vCPU-minutes."]}}